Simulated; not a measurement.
{"material": "amorphous SiO₂/largely crystalline HfO₂ with an oxide layer of Ho, at 3.6×10¹⁴ cations/cm²", "family": "thinner and thicker dipole layers between amorphous silica and largely crystalline hafnia", "design": {"dopant": "Ho", "codopant": null, "share": 50, "cations": 4}, "added_cations_1e14_per_cm2": {"Ho": 3.63}, "method": "Learned potentials made this structure. NEP89 quenched the two films, and PET-MAD relaxed them, and then, with every mass set to 25 u, melted the middle of the stack at 5000 K, held it at 3200 K for 4.5 ps, cooled it to 1400 K in 9 ps and then to 100 K, and relaxed it. r²SCAN in our DFT code at 500 eV (PAW, Γ point, dipole correction) then relaxed it for up to 12 steps, towards 0.12 eV/Å. Atoms tagged 0 stayed where the potentials put them, and those tagged 2 moved as one body. The undoped stacks' and crystalline oxides' values were calculated beforehand in our DFT code, with the same PAW files. A threshold shift is the vacuum step of a blank, which is the same stack with a layer of HfO₂, less this stack's. The learned potential is poor for open 4f shells, so it melted Y in place of Ho, and only the DFT relaxation tells the two apart. There Ho is trivalent, with its 4f electrons held in the core, so their levels are left out of the gap. The blank's layer has as many cations as this one. What HSE06 adds to the blank is taken from a blank with eight. No cell was tested for whether bonds still join the silica to the hafnia.", "check_against_measurements": "At this dose the method failed its check. With La, Al and Y, mean shifts from the blank were 0.165 V off, where predicting no shift gives 0.166, though the three came out in the measured order. From the stack with no layer, which wasn't the check's zero, they were 0.05 V off. The measured values were interpolated or scaled from other doses, and the other elements and quantities are unchecked at this one. No measured shift was compared for Ho.", "limits": "There is no silicon channel, gate metal or fixed charge, and the layer was put at the interface by hand. The potentials have no explicit long-range electrostatics. PET-MAD's energies favour large dipoles more than r²SCAN's do, so it probably exaggerates differences between layers. The slab's free faces can set its gap. The melt's height is fixed by an assumed volume for each oxide, which the added thickness mostly repeats.", "note": "This is one small glass. Its step scatters from glass to glass by 0.6 to 1.2 V, depending on the layer, so only the mean of many is a prediction. A state's shares are as our DFT code divides it among the atoms, and another division would give other shares.", "caution": "Some of these results are doubtful; see the notes after them.", "zero_of_the_shifts": "The blank only adds HfO₂ to HfO₂, which should shift nothing, yet its vacuum step lies 0.21 ± 0.05 V from that of the stack with no layer, for an unknown cause. So the zero of these shifts is unsure by about that much, and those from the blank were mostly more negative than the measured ones. This layer's mean shift is negative from the blank and positive from the stack with no layer, so the calculation doesn't show which way it moves a threshold.", "threshold_shift_of_all_cells_V": {"mean": -0.063, "standard_error": 0.062, "cells": 128, "mean_from_the_stack_with_no_layer": 0.15}, "r2SCAN": {"vacuum_step_hafnia_less_silica_eV": -1.934, "slab_gap_eV": 3.96, "highest_filled_state_shares": {"O": 0.95, "Si": 0.03, "Hf": 0.01, "Ho": 0.01}, "lowest_empty_state_shares": {"O": 0.4, "Si": 0.0, "Hf": 0.6, "Ho": 0.0}, "threshold_shift_V": 0.591, "largest_force_left_eV_per_angstrom": 0.118, "dopants": {"Ho": {"effective_coordination_number": 5.37, "oxygen_bond_angstrom": 2.217, "share_of_its_oxygens_on_Si": 0.42, "share_of_its_oxygens_on_Hf": 0.74}}, "Si_O_Si_bridges": 43, "oxygens_on_one_Si": 10, "O_O_bonds": 0}, "structure_from_the_learned_potentials": {"cell_angstrom": [10.5, 10.5, 28.0], "elements": "O O O O O Si Si O Si Si Si O Si Si O O O Si O Si Si O O Si Si Si O O O O O Si O O O O O O O O Si O O O Si O O O O O O O O Si O O O Si Si O Si Si Si O Si O Si O O O O O Hf O O O Hf O Hf O O O O O O O Hf O O O Hf Hf O O O O Hf O O O O O O Hf Hf O Hf O Hf O O Hf O O Hf Hf O O Hf O Hf O Hf O Hf O Hf O O Hf O Hf O O Hf O O O O O O O Hf Hf O O Ho Ho Ho O Ho O O O", "tags": "1010110000001111001011010011000100110011101000010101110010110100101101102112222212121122122122212121111111122221112221122112111222121212212112111111111111", "positions_angstrom": [[9.296, 7.429, 10.033], [6.463, 9.793, 5.351], [8.547, 6.64, 12.416], [7.145, 3.904, 5.732], [4.319, 8.555, 14.599], [9.388, 0.765, 9.14], [5.062, 9.721, 6.189], [4.737, 3.018, 6.275], [2.286, 0.317, 6.268], [1.471, 7.931, 7.537], [6.609, 5.971, 8.624], [3.157, 4.156, 8.005], [1.9, 6.637, 11.657], [8.506, 6.254, 10.866], [1.21, 8.193, 9.08], [1.143, 5.656, 12.683], [5.326, 6.929, 8.249], [5.747, 4.28, 6.466], [2.054, 4.121, 14.54], [3.699, 2.698, 7.465], [0.052, 8.438, 10.168], [5.658, 6.837, 13.045], [3.79, 0.089, 5.632], [6.021, 5.549, 13.91], [8.681, 3.822, 6.3], [6.807, 9.943, 8.618], [10.016, 9.999, 9.99], [6.744, 0.636, 11.892], [4.597, 8.189, 6.079], [6.177, 4.528, 8.017], [0.676, 4.201, 8.644], [4.224, 2.281, 10.265], [8.748, 3.639, 7.919], [8.982, 10.395, 5.412], [9.147, 4.719, 10.431], [6.999, 6.057, 10.196], [1.889, 9.407, 6.98], [8.011, 6.479, 7.903], [9.671, 2.219, 9.894], [7.756, 0.719, 9.073], [2.197, 4.325, 9.361], [4.516, 2.015, 8.683], [7.002, 5.966, 15.183], [9.978, 0.842, 7.628], [9.97, 1.032, 6.012], [5.452, 10.163, 7.728], [8.366, 7.775, 5.589], [2.732, 3.073, 10.298], [2.732, 6.909, 7.285], [0.893, 7.936, 11.474], [0.962, 0.732, 5.404], [9.815, 4.312, 13.931], [4.285, 0.752, 10.848], [0.744, 5.045, 14.116], [9.45, 2.54, 5.653], [2.49, 1.681, 7.142], [3.206, 7.223, 12.398], [7.912, 9.303, 5.93], [5.563, 10.287, 11.237], [6.216, 9.387, 9.999], [9.066, 6.73, 6.644], [4.476, 7.971, 13.097], [4.341, 6.862, 6.94], [4.889, 5.607, 6.035], [3.514, 3.933, 15.185], [9.337, 5.275, 5.962], [9.713, 3.745, 9.225], [5.348, 3.159, 10.979], [0.046, 7.358, 6.974], [2.201, 5.705, 10.292], [4.925, 9.183, 12.186], [7.828, 9.237, 7.564], [9.542, 9.271, 21.109], [1.57, 5.781, 18.733], [9.87, 9.267, 15.065], [0.154, 0.521, 20.83], [6.873, 7.52, 22.2], [5.722, 2.271, 22.639], [4.282, 2.269, 21.12], [2.914, 9.262, 22.582], [9.122, 7.419, 16.91], [0.47, 5.771, 22.645], [8.95, 4.518, 16.865], [5.722, 5.774, 22.639], [6.867, 4.363, 13.274], [9.287, 2.407, 18.908], [6.874, 4.021, 22.205], [2.912, 5.765, 22.593], [1.308, 7.847, 17.411], [0.155, 4.019, 20.833], [9.539, 2.271, 21.112], [2.963, 7.396, 18.511], [2.876, 0.519, 20.634], [5.402, 4.019, 20.824], [2.913, 2.261, 22.598], [7.7, 2.124, 13.908], [9.54, 5.771, 21.108], [4.473, 7.64, 17.113], [0.47, 2.268, 22.649], [9.347, 5.814, 19.018], [6.742, 2.127, 18.629], [3.565, 9.264, 19.074], [7.084, 8.917, 15.112], [5.281, 2.065, 16.996], [0.086, 5.806, 17.308], [6.714, 9.055, 18.142], [10.37, 9.177, 16.983], [5.403, 7.517, 20.814], [4.285, 5.767, 21.119], [2.88, 7.507, 20.634], [8.161, 2.274, 22.577], [7.974, 7.473, 18.577], [4.198, 2.497, 15.281], [4.077, 5.682, 18.969], [1.622, 7.516, 22.219], [1.62, 4.016, 22.225], [8.13, 4.021, 20.62], [1.586, 2.21, 18.84], [8.249, 3.72, 14.978], [8.13, 0.525, 20.62], [6.87, 0.521, 22.203], [6.838, 5.794, 18.476], [2.832, 0.573, 18.476], [8.161, 9.271, 22.57], [2.515, 4.012, 18.547], [4.077, 2.296, 18.727], [7.68, 0.33, 18.497], [2.877, 4.008, 20.641], [0.471, 9.268, 22.646], [4.287, 9.267, 21.111], [3.536, 4.373, 16.786], [1.622, 0.517, 22.221], [1.187, 0.264, 17.293], [0.158, 7.521, 20.825], [7.826, 3.96, 18.432], [5.722, 9.271, 22.633], [8.162, 5.775, 22.572], [6.584, 0.622, 16.503], [8.132, 7.519, 20.618], [4.139, 0.269, 16.949], [0.932, 3.917, 17.159], [5.4, 0.521, 20.818], [0.04, 2.068, 17.389], [5.377, 9.226, 16.173], [9.493, 2.253, 15.688], [0.38, 6.169, 15.252], [8.678, 7.419, 14.506], [7.218, 2.699, 11.818], [8.26, 0.383, 15.007], [9.107, 0.339, 17.154], [5.352, 5.666, 16.926], [4.6, 5.068, 14.641], [9.291, 9.162, 18.974], [6.537, 3.678, 16.643]]}, "structure_after_r2SCAN": {"cell_angstrom": [10.5, 10.5, 28.0], "elements": "O O O O O Si Si O Si Si Si O Si Si O O O Si O Si Si O O Si Si Si O O O O O Si O O O O O O O O Si O O O Si O O O O O O O O Si O O O Si Si O Si Si Si O Si O Si O O O O O Hf O O O Hf O Hf O O O O O O O Hf O O O Hf Hf O O O O Hf O O O O O O Hf Hf O Hf O Hf O O Hf O O Hf Hf O O Hf O Hf O Hf O Hf O Hf O O Hf O Hf O O Hf O O O O O O O Hf Hf O O Ho Ho Ho O Ho O O O", "tags": "1010110000001111001011010011000100110011101000010101110010110100101101102112222212121122122122212121111111122221112221122112111222121212212112111111111111", "positions_angstrom": [[9.269, 7.417, 10.063], [6.463, 9.793, 5.351], [8.522, 6.396, 12.362], [7.145, 3.904, 5.732], [4.414, 8.245, 14.31], [9.437, 0.72, 9.157], [5.062, 9.721, 6.189], [4.737, 3.018, 6.275], [2.286, 0.317, 6.268], [1.471, 7.931, 7.537], [6.609, 5.971, 8.624], [3.157, 4.156, 8.005], [1.794, 6.37, 11.624], [8.508, 6.152, 10.799], [1.217, 8.161, 9.087], [0.917, 5.277, 12.418], [5.326, 6.929, 8.249], [5.747, 4.28, 6.466], [2.07, 3.625, 14.156], [3.699, 2.698, 7.465], [0.071, 8.361, 10.186], [5.581, 6.377, 12.794], [3.79, 0.089, 5.632], [6.011, 5.084, 13.641], [8.681, 3.822, 6.3], [6.807, 9.943, 8.618], [10.058, 9.951, 10.01], [6.232, 0.172, 12.044], [4.597, 8.189, 6.079], [6.177, 4.528, 8.017], [0.676, 4.201, 8.644], [4.022, 2.02, 10.236], [8.748, 3.639, 7.919], [8.982, 10.395, 5.412], [9.189, 4.708, 10.346], [6.987, 6.012, 10.183], [1.889, 9.407, 6.98], [8.011, 6.479, 7.903], [9.718, 2.179, 9.872], [7.773, 0.67, 9.209], [2.18, 4.231, 9.33], [4.516, 2.015, 8.683], [6.905, 5.514, 14.965], [9.978, 0.842, 7.628], [9.97, 1.032, 6.012], [5.452, 10.163, 7.728], [8.366, 7.775, 5.589], [2.579, 2.88, 10.198], [2.732, 6.909, 7.285], [0.906, 7.759, 11.467], [0.962, 0.732, 5.404], [9.832, 3.691, 13.642], [4.003, 0.412, 10.602], [0.704, 4.514, 13.82], [9.45, 2.54, 5.653], [2.49, 1.681, 7.142], [3.026, 6.703, 12.594], [7.912, 9.303, 5.93], [5.215, 9.896, 11.093], [6.182, 9.253, 9.91], [9.066, 6.73, 6.644], [4.395, 7.51, 12.877], [4.341, 6.862, 6.94], [4.889, 5.607, 6.035], [3.518, 3.364, 14.817], [9.337, 5.275, 5.962], [9.73, 3.704, 9.202], [5.074, 2.761, 11.175], [0.046, 7.358, 6.974], [2.251, 5.596, 10.236], [4.514, 8.586, 11.701], [7.828, 9.237, 7.564], [9.499, 8.631, 20.804], [1.564, 5.154, 18.448], [9.877, 8.71, 14.851], [0.112, -0.119, 20.525], [6.83, 6.88, 21.895], [5.679, 1.631, 22.334], [4.24, 1.629, 20.815], [2.871, 8.622, 22.277], [9.123, 6.812, 16.671], [0.427, 5.131, 22.34], [8.941, 3.926, 16.569], [5.68, 5.134, 22.334], [6.913, 3.906, 13.04], [9.246, 1.769, 18.61], [6.831, 3.382, 21.9], [2.87, 5.126, 22.288], [1.299, 7.224, 17.139], [0.112, 3.379, 20.528], [9.496, 1.631, 20.807], [2.961, 6.775, 18.197], [2.834, -0.121, 20.329], [5.36, 3.379, 20.518], [2.871, 1.621, 22.293], [7.706, 1.562, 13.663], [9.498, 5.131, 20.803], [4.458, 7.03, 16.781], [0.427, 1.628, 22.344], [9.302, 5.171, 18.728], [6.695, 1.564, 18.338], [3.563, 8.64, 18.761], [7.129, 8.383, 14.948], [5.238, 1.512, 16.657], [0.078, 5.191, 17.044], [6.695, 8.483, 17.898], [10.368, 8.576, 16.751], [5.361, 6.877, 20.509], [4.242, 5.127, 20.814], [2.837, 6.867, 20.329], [8.118, 1.635, 22.272], [7.927, 6.874, 18.288], [4.211, 1.924, 14.891], [4.061, 5.047, 18.646], [1.579, 6.876, 21.914], [1.578, 3.376, 21.92], [8.087, 3.381, 20.315], [1.569, 1.588, 18.556], [8.269, 3.15, 14.698], [8.087, -0.115, 20.315], [6.828, -0.118, 21.898], [6.803, 5.198, 18.156], [2.825, -0.038, 18.181], [8.118, 8.632, 22.265], [2.508, 3.388, 18.23], [4.052, 1.7, 18.418], [7.648, -0.212, 18.209], [2.835, 3.369, 20.336], [0.428, 8.629, 22.341], [4.244, 8.627, 20.806], [3.54, 3.721, 16.451], [1.58, -0.123, 21.916], [1.188, -0.354, 17.013], [0.115, 6.882, 20.52], [7.803, 3.379, 18.129], [5.68, 8.631, 22.328], [8.119, 5.135, 22.267], [6.582, 0.076, 16.233], [8.089, 6.879, 20.313], [4.131, -0.285, 16.663], [0.924, 3.295, 16.866], [5.358, -0.119, 20.513], [0.034, 1.442, 17.111], [5.4, 8.681, 15.951], [9.497, 1.659, 15.417], [0.349, 5.57, 15.016], [8.66, 6.904, 14.401], [6.981, 2.1, 11.706], [8.278, -0.185, 14.769], [9.098, -0.255, 16.892], [5.32, 5.055, 16.609], [4.605, 4.519, 14.343], [9.282, 8.531, 18.69], [6.535, 3.101, 16.335]]}, "notes_on_the_results": {"known_limit": "Where our DFT code holds a lanthanide's 4f shell in the core, it uses pslibrary's PAW files with an added f projector. That projector was set by agreement with VASP, so a repeat in VASP isn't wholly independent. "}, "run_times": ["melt and quench of 2 cells with the learned potential PET-MAD, 64 runs (154 atoms): 1,901 to 5,498 s each on 4 vCPUs (AMD EPYC, Intel Xeon).", "r²SCAN relaxation in our DFT code, 128 runs (154 atoms): 103 to 530 s each on 16 vCPUs (AMD EPYC, Intel Xeon).", "HSE06 single point in our DFT code, 4 runs (154 atoms): 610 to 1,066 s each on 16 vCPUs (AMD EPYC, Intel Xeon)."]}